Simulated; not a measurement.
{"material": "amorphous C₈₂Si₁₈ at 2.303 g/cm³", "nominal_atomic_percent": {"C": 82.0, "Si": 18.0}, "how_its_cells_were_made": "Learned potentials (NEPs) cooled 6 melts of about 100 atoms (starting temperature 3900 to 4500 K) at 140 to 160 K/ps, at the stated density. Of several coolings of each, the amorphous one of lowest energy was annealed by the learned potential PET-MAD. The amorphous ones were 5 from NEP89. VASP, in r²SCAN+rVV10 without spin, then relaxed each glass's atoms at 0 K. Springs hindered gas molecules from forming while it was hot. The density is an input. So fast a quench leaves far more dangling bonds than a real film has, and the composition may really crystallise or unmix.", "remarks": ["Some of these results are doubtful; see the notes after them."], "cell": "Number 2 of 5. One cell's values scatter about the glass's.", "atoms_in_the_cell": {"C": 82, "Si": 18}, "structure": {"method": "A learned potential's quench, last relaxed in r²SCAN+rVV10 by our DFT code.", "cubic_cell_side_angstrom": 10.243, "positions_angstrom": {"C": [[6.63, 9.3, 8.32], [9.09, 3.32, 5.83], [8.09, 3.21, 3.51], [5.76, 3.63, 1.7], [6.89, 2.99, 1.15], [1.69, 5.54, 7.95], [6.7, 8.08, 7.56], [8.56, 1.14, 4.95], [9.76, 8.23, 6.63], [6.75, 7.3, 2.58], [8.06, 9.03, 4.83], [2.37, 1.84, 7.46], [0.55, 4.96, 7.29], [1.23, 0.87, 7.44], [2.89, 1.44, 0.8], [10.07, 2.69, 6.65], [7.93, 1.72, 9.65], [3.45, 5.5, 5.3], [8.29, 3.58, 0.99], [6.5, 6.93, 8.15], [4.97, 7.61, 5.3], [6.96, 2.32, 8.66], [2.0, 3.2, 7.73], [2.86, 4.28, 4.99], [2.33, 3.22, 4.6], [3.15, 9.45, 5.5], [0.68, 3.56, 7.33], [0.84, 2.75, 1.38], [4.49, 3.15, 1.29], [6.36, 3.62, 8.78], [8.02, 4.94, 0.11], [4.35, 1.85, 0.7], [4.04, 4.55, 8.37], [9.77, 5.58, 6.58], [1.71, 6.74, 0.81], [6.15, 0.17, 7.6], [6.06, 1.52, 7.92], [6.41, 7.43, 1.27], [8.76, 6.13, 0.32], [6.07, 5.91, 8.87], [0.07, 1.28, 6.65], [4.5, 9.28, 0.88], [5.37, 10.0, 6.47], [9.87, 6.96, 6.03], [6.64, 9.26, 9.81], [8.93, 3.36, 2.42], [3.84, 6.72, 2.4], [8.56, 2.53, 4.76], [2.77, 6.77, 5.3], [8.61, 0.05, 1.56], [9.98, 7.96, 2.58], [2.38, 6.78, 9.76], [9.01, 2.5, 0.12], [8.16, 0.19, 2.75], [3.6, 7.99, 5.37], [9.39, 8.58, 9.75], [5.01, 3.52, 8.19], [6.73, 1.85, 0.4], [1.57, 6.8, 8.58], [8.05, 0.12, 4.08], [9.17, 9.29, 5.88], [2.26, 2.68, 1.29], [1.02, 8.17, 3.5], [9.33, 0.47, 5.99], [5.48, 9.96, 0.22], [4.57, 5.76, 8.92], [6.0, 4.53, 2.8], [2.66, 4.42, 8.11], [0.16, 3.21, 2.59], [3.7, 1.4, 7.13], [7.03, 4.19, 3.63], [7.16, 8.01, 0.2], [8.88, 4.73, 5.88], [3.19, 3.69, 1.51], [1.24, 10.06, 8.4], [5.5, 1.13, 0.37], [0.08, 2.12, 0.32], [6.89, 4.79, 9.4], [3.81, 6.63, 9.68], [4.04, 0.14, 6.31], [4.84, 2.18, 7.63], [8.41, 7.5, 10.15]], "Si": [[7.57, 5.49, 4.85], [4.62, 7.45, 0.88], [6.37, 8.63, 5.78], [10.12, 9.26, 1.18], [8.32, 7.6, 3.59], [5.35, 6.27, 3.31], [3.12, 10.05, 1.84], [0.35, 8.4, 8.33], [5.28, 5.86, 5.62], [0.7, 5.0, 3.14], [2.37, 7.88, 2.23], [10.2, 6.38, 1.46], [0.98, 6.79, 4.72], [2.64, 5.39, 1.94], [1.97, 9.89, 4.11], [8.24, 10.16, 10.0], [1.31, 0.64, 10.08], [1.04, 2.05, 4.06]]}}, "density": {"method": "It's an input.", "g_per_cm3": 2.3}, "pressure": {"method": "The static pressure at that density, in r²SCAN+rVV10 by our DFT code.", "known_error": "It was within 1.5 GPa of VASP's in 19 films. It depends on the quench, and isn't a prediction of a deposited film's stress.", "gpa": -2.2}, "thermal_conductivity": {"method": "Calculated by the harmonic theory of Allen and Feldman, in r²SCAN+rVV10 without spin, by our plane-wave PAW DFT code. That relaxed the cell's atoms again at its volume, to 0.003 eV/Å, and found its force constants by perturbation theory, at 500 eV and the k-point (¼, ¼, ¼). They were interpolated to 4×4×4 wavevectors. The long-ranged forces of the Born charges are left out in this cell, where the filled and empty levels at that k-point, which may be a defect's, lie within 0.5 eV, and the levels there are smeared by 0.05 eV. A mode's diffusivity sums its couplings to the others by the heat flux, and we gave that sum's delta function a Gaussian's standard deviation of 2.2 meV, which is four spacings of the lower half of the modes. The modes have Bose–Einstein statistics, and the structure is frozen at every temperature. Anharmonicity, the long free paths of sound waves, any electrons' heat and a film's interfaces are left out.", "known_error": "It failed its check, and can read far too low. For 17 films of silicon nitride, silicon and carbon at room temperature, it gave a median 0.7 of the measured value, and 0.4 to 1.0 for eight in ten. It told them apart no better than one constant does. Hydrogenated silicon came out at a third of the measured value, and a bulk diamond-like carbon at under a tenth. Three carbon films read 0.8 to 1.5 at room temperature, and 0.4 to 0.9 at 100 K.", "cautions": ["Some of these results are doubtful; see the notes after them."], "at_300_k_w_per_m_k": 1.2, "along_x_y_and_z_at_300_k_w_per_m_k": [1.31, 1.52, 0.781], "by_temperature_w_per_m_k": {"100 K": 0.419, "150 K": 0.687, "200 K": 0.904, "250 K": 1.07, "300 K": 1.2, "400 K": 1.38, "500 K": 1.49, "600 K": 1.57}, "notes_on_the_results": {"cautions": ["In this cell, halving or doubling the Gaussian changes the value at 100 K by 16%."]}}, "notes_on_the_results": {"remarks": ["1 of the 6 melts ended with crystallites or stacked layers, and is left out."]}, "run_times": ["r²SCAN+rVV10 relaxation, perturbation theory and Allen–Feldman sums in our DFT code (100 atoms): 426 s on 16 vCPUs (AMD EPYC)."]}